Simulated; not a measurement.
{"formula": "CaAl2Si2", "space_group": "P-3m1", "property": "Bader charges", "method": {"name": "r²SCAN, with Bader's analysis of the density", "program": "our DFT code", "known_error": "In our tests on over 100 crystals, our DFT code's and VASP's mean charges of an element differed by 0.01 e in the median, and by about 0.3 e at most, in perchlorates, where our DFT code's match a calculation with all the electrons."}, "notes": ["A Bader charge is not an oxidation state: in a salt it's usually smaller, and in an alloy it also counts how the atoms share the space.", "Our own script averages the atoms' charges, and gives any maximum of the density on a bond between two like atoms of a non-metal or metalloid to those atoms.", "Electrons between the atoms, as in an electride, count as an atom's unless the density has a maximum there."], "values": {"mean_charges_e": {"Ca": 1.4, "Al": 1.86, "Si": -2.56}, "mean_basin_volumes_Å3": {"Ca": 14.3, "Al": 8.3, "Si": 37.2}}, "structure": {"cell": {"a": 4.139, "c": 7.102}, "sites": [["Ca", "1a", 0, 0, 0], ["Al", "2d", "1/3", "2/3", 0.3712], ["Si", "2d", "1/3", "2/3", 0.7346]], "relaxed_in": "r²SCAN", "starting_structure": "a measured one from the Crystallography Open Database"}, "ground_state": {"method": "r²SCAN", "program": "our DFT code", "energy_above_hull_meV_per_atom": 0, "magnetic_order": "none"}, "run_times": {"this_property": ["Our DFT code, r²SCAN single point with Bader charges (5 atoms, 1,029 k-points): 10 s on 4 vCPUs (Intel Xeon)."]}}